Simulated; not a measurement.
{"formula": "Cu6SnWSe8", "space_group": "F-43m", "property": "refractive index and optical absorption", "method": {"name": "r²SCAN by independent particles, moved to HSE06's gap, without excitons, local fields, phonons or spin–orbit coupling", "program": "dft", "known_error": "In our tests on 54 crystals with direct gaps over 1.2 eV, it missed the refractive index measured below the gap by 3% on average, while Abbe numbers were about a quarter too high, and absorption near the edge was often only half the measured."}, "notes": ["The onsets share the error of HSE06's gap. In our tests on nine compounds of Cu with an early transition metal, HSE06 was usually too wide, by 0.3 eV on average, and in two such oxides of Ag it was within 0.25.", "The remaining notes are on the crystal's structure and ground state.", "The ground state's band edges weren't searched for again with spin–orbit coupling, so its gap with that may be too wide. The ground state's two gaps alone don't show whether spin–orbit coupling has inverted the bands.", "r²SCAN puts Cu's and Ag's filled d levels too high, so such a compound's gap is typically 0.6 to 1.1 eV too narrow, and can close."], "caution": "Some of these results are doubtful; see the notes after them.", "values": {"refractive_index_at_long_wavelengths": 2.96, "electronic_permittivity": 8.78, "refractive_index_at_589_nm": 3.38, "abbe_number": null, "onset_of_direct_absorption_at_1_per_μm_eV": 1.07, "onset_above_band_gap_eV": 0.01, "onset_of_direct_absorption_at_10_per_μm_eV": 2.05, "direct_absorption_at_589_nm_per_μm": 11, "efficiency_of_an_ideal_solar_cell_0.5_μm_thick_by_direct_absorption_percent": 31.3}, "structure": {"cell": {"a": 11.293}, "sites": [["Cu", "24f", 0.2468, 0, 0], ["Sn", "4c", 0.25, 0.25, 0.25], ["W", "4a", 0, 0, 0], ["Se", "16e", 0.3816, 0.3816, 0.3816], ["Se", "16e", 0.8775, 0.8775, 0.8775]], "relaxed_in": "r²SCAN", "starting_structure": "a calculated one from the Open Quantum Materials Database"}, "ground_state": {"method": "r²SCAN", "program": "dft", "energy_above_hull_meV_per_atom": 0, "magnetic_order": "none"}, "notes_on_the_results": {"notes": ["Every transition is moved up by 0.68 eV, which makes the least direct gap 1.06 eV, as in HSE06. That is also its band gap.", "The transition across r²SCAN's least direct gap, at Γ, is allowed: its Kane energy 2|p|²/m is 2.91 eV, as a mean over polarisations. That is summed over the 3 transitions within about 0.03 eV of the lowest.", "Up to 8 eV, the mean ε₂, smoothed, has peaks of 6.8 at 2.7 eV, 8.8 at 4.3 eV, 9.0 at 6.5 eV and 8.0 at 7.8 eV.", "Light of 589 nm lies above the direct gap, so the index there is the real part of a complex one, which we haven't tested and which can change fast with the wavelength. The index rises by 0.1007 from 656 to 486 nm, for an Abbe number of 23.7, which doesn't count, since the crystal absorbs at or near those wavelengths.", "Sunlight (AM1.5G) offers 45.4 mA/cm² above the band gap of 1.06 eV, of which a film 500 nm thick on a mirror, with no reflection at its front, absorbs 44.5. With only the radiative loss of a perfect absorber with that gap, a film's efficiency would be 31.3%. That is as uncertain as the absorption near the edge.", "The shift exceeds the gap that it corrects, so the strength of the absorption near the edge is uncertain.", "Spin–orbit coupling, which is left out, narrows the band gap by 0.07 eV, and may move the onsets by as much."]}, "run_times": {"this_property": ["HSE06 single point (16 atoms, 4×4×4 k-mesh): 47 s on 16 vCPUs (AMD EPYC).", "r²SCAN single point with independent-particle optics, 2 runs (16 atoms, 5×5×5 k-mesh): 29 s (1 k-point for the optics, 25 empty bands) and 6.0 min (73 empty bands) on 4 vCPUs (AMD EPYC).", "Together these used 39 vCPU-minutes."]}}